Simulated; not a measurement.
{"formula": "ScPd14Ga", "space_group": "P4/mmm", "property": "relaxed structure and formation energy", "method": {"name": "r²SCAN", "program": "dft", "known_error": "On alloys and other crystals with few anions or none in our tests, it missed measured formation enthalpies by 0.05 eV per atom and volumes by 1.5% on average. Its competing phases and elements may have used any of our builds. Put on one zero, their energies agreed within 0.13 meV per atom in nine of ten, but about one magnetic run in fifty ended in another state."}, "notes": ["A learned potential took the relaxation's first steps, and DFT finished it. No distortion of lower symmetry was looked for, except any that an order of spins or orbitals brings, so the crystal may be unstable against one.", "The hull is built from a list of measured and predicted phases of these elements, in the same method. Most of those were relaxed by a learned potential and then loosely by DFT, which in a few left the potential's cell as it was.", "In our tests the cohesive energies of 22 transition metals missed by 0.4 eV per atom on average, and a compound carries its elements' errors in proportion.", "The states at the Fermi level are averaged over about 0.1 eV.", "A label such as Pd1 counts that element's sites, in the structure's order.", "The formation energy is relative to hcp Sc (ferromagnetic in r²SCAN, unlike the real metal; the moments lower that metal by about 40 meV per Sc atom), fcc Pd (ferromagnetic in r²SCAN, unlike the real metal; the moments lower that metal by about 10 meV per Pd atom) and α-Ga.", "Our list of phases has no other structure of this formula, so none was compared."], "structure": {"cell": {"a": 5.556, "c": 7.796}, "sites": [["Sc", "1a", 0, 0, 0], ["Pd", "1b", 0, 0, 0.5], ["Pd", "1d", 0.5, 0.5, 0.5], ["Pd", "2e", 0, 0.5, 0.5], ["Pd", "2f", 0, 0.5, 0], ["Pd", "8r", 0.2517, 0.2517, 0.2463], ["Ga", "1c", 0.5, 0.5, 0]], "relaxed_in": "r²SCAN", "before_relaxation": {"source": "a calculated one from the Alexandria database", "space_group": "P4/mmm", "cell": {"a": 5.638, "c": 7.797}, "sites": [["Sc", "1a", 0, 0, 0], ["Pd", "1b", 0, 0, 0.5], ["Pd", "1d", 0.5, 0.5, 0.5], ["Pd", "2e", 0, 0.5, 0.5], ["Pd", "2f", 0, 0.5, 0], ["Pd", "8r", 0.2519, 0.2519, 0.2463], ["Ga", "1c", 0.5, 0.5, 0]]}}, "values": {"formation_energy_eV_per_atom": -0.339, "energy_above_hull_meV_per_atom": 28, "cohesive_energy_eV_per_atom": 4.36, "band_gap_eV": 0.0, "states_at_fermi_level_per_eV_per_atom": 0.95, "unenhanced_sommerfeld_coefficient_mJ_per_K2_per_mol_of_atoms": 2.23, "density_g_per_cm3": 11.07, "volume_Å3_per_atom": 15.04, "magnetic_order": "none", "dimensions_of_bonding": 3, "is_polar": false, "nearest_neighbours_Å": {"Pd–Ga": 2.74, "Pd–Pd": 2.75, "Sc–Pd": 2.76}, "neighbours": {"Sc": "12 Pd (8 at 2.76 and 4 at 2.78 Å) [cuboctahedron]", "Pd1, Pd2 and Pd3": "12 Pd at 2.78 to 2.80 Å [cuboctahedron]", "Pd4": "8 Pd at 2.75 Å, 2 Sc at 2.78 Å and 2 Ga at 2.78 Å [cuboctahedron]", "Pd5": "1 Ga at 2.74 Å, 10 Pd at 2.75 to 2.80 Å and 1 Sc at 2.76 Å [cuboctahedron]", "Ga": "12 Pd (8 at 2.74 and 4 at 2.78 Å) [cuboctahedron]"}, "shortest_distances_of_other_pairs_Å": {"Sc–Ga": 3.93}, "lowest_mixture_of_other_formulas": [{"formula": "ScPd8", "space_group": "I4/mmm", "share_of_atoms": 0.562, "formation_energy_eV_per_atom": -0.417, "structure_is_from": "Alexandria"}, {"formula": "Pd5Ga", "space_group": "Pnma", "share_of_atoms": 0.375, "formation_energy_eV_per_atom": -0.351, "structure_is_by_analogy": true}, {"formula": "Pd", "share_of_atoms": 0.062}], "energy_above_that_mixture_meV_per_atom": 28}, "notes_on_the_results": {"notes": ["No lower state came from starting with parallel or opposed spins."]}, "run_times": {"relaxation_and_ground_state": ["The learned potential PET-MAD, first guess at the structure, which DFT may not use (16 atoms): 11 s on 4 vCPUs (AMD EPYC).", "r²SCAN single point, 16 runs (16 atoms): from 8 s (150 k-points, light settings) to 84 s (150 k-points, spin-polarised, light settings) on 4 vCPUs, summing to 9.0 min.", "r²SCAN single point, 4 runs (16 atoms): from 17 s (864 k-points) to 22 s (150 k-points, spin-polarised, light settings) on 16 vCPUs (Intel Xeon), summing to 78 s.", "r²SCAN relaxation (16 atoms, 150 k-points, 5 steps): 13 s on 16 vCPUs (Intel Xeon).", "r²SCAN single point with band energies (16 atoms, 245 k-points, bands at 100 k-points): 17 s on 16 vCPUs (Intel Xeon).", "Together these used 65 vCPU-minutes."]}}